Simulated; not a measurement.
{"formula": "Y2Au4Zn5", "space_group": "Fmmm", "property": "relaxed structure and formation energy", "method": {"name": "r²SCAN", "program": "our DFT code", "known_error": "On alloys and other crystals with few anions or none in our tests, it missed measured formation enthalpies by 0.05 eV per atom and volumes by 1.5% on average. Its competing phases and elements may have used any of our builds. Put on one zero, their energies agreed within 0.13 meV per atom in nine of ten, but about one magnetic run in fifty ended in another state."}, "notes": ["A learned potential took the relaxation's first steps, and DFT finished it. No distortion of lower symmetry was looked for, except any that an order of spins or orbitals brings, so the crystal may be unstable against one.", "The values with spin–orbit coupling rest on a further run, with no atom moved. All the others leave it out. In our tests on six compounds, our DFT code and VASP differed by 0.01 eV per atom on average in the coupling's effect on the formation energy.", "The hull is built from a list of measured and predicted phases of these elements, in the same method. Most of those were relaxed by a learned potential and then loosely by DFT, which in a few left the potential's cell as it was.", "In our tests the cohesive energies of 22 transition metals missed by 0.4 eV per atom on average, and a compound carries its elements' errors in proportion.", "The states at the Fermi level are averaged over about 0.1 eV.", "A label such as Zn1 counts that element's sites, in the structure's order.", "The formation energy is relative to hcp Y (ferromagnetic in r²SCAN, unlike the real metal; the moments lower that metal by about 40 meV per Y atom), fcc Au and hcp Zn.", "Our list of phases has no other structure of this formula, so none was compared."], "values": {"formation_energy_eV_per_atom": -0.549, "energy_above_hull_meV_per_atom": 24, "cohesive_energy_eV_per_atom": 3.21, "band_gap_eV": 0.0, "states_at_fermi_level_per_eV_per_atom": 0.27, "unenhanced_sommerfeld_coefficient_mJ_per_K2_per_mol_of_atoms": 0.63, "density_g_per_cm3": 10.37, "volume_Å3_per_atom": 18.82, "magnetic_order": "none", "formation_energy_with_spin_orbit_eV_per_atom": -0.569, "band_gap_with_spin_orbit_eV": 0.0, "states_at_fermi_level_with_spin_orbit_per_eV_per_atom": 0.25, "dimensions_of_bonding": 3, "is_polar": false, "nearest_neighbours_Å": {"Au–Zn": 2.59, "Zn–Zn": 2.62, "Y–Au": 3.03}, "neighbours": {"Y": "6 Au (4 at 3.03 and 2 at 3.07 Å) and 10 Zn (8 at 3.39 and 2 at 3.42 Å)", "Au": "5 Zn (2 at 2.59, 1 at 2.67 and 2 at 2.72 Å), 3 Au (1 at 2.91 and 2 at 3.11 Å) and 3 Y (2 at 3.03 and 1 at 3.07 Å)", "Zn1": "4 Zn at 2.62 Å, 4 Au at 2.67 Å and 4 Y at 3.42 Å [icosahedron]", "Zn2": "4 Zn (2 at 2.62 and 2 at 2.66 Å), 4 Au at 2.72 Å and 4 Y at 3.39 Å [icosahedron]", "Zn3": "4 Au at 2.59 Å, 2 Zn at 2.66 Å and 4 Y at 3.39 Å"}, "lowest_mixture_of_other_formulas": [{"formula": "YAu2Zn3", "space_group": "P6/mmm", "share_of_atoms": 0.909, "formation_energy_eV_per_atom": -0.538, "structure_is_from": "OQMD"}, {"formula": "YAu2", "space_group": "I4/mmm", "share_of_atoms": 0.091, "formation_energy_eV_per_atom": -0.919, "structure_is_from": "the Materials Project"}], "energy_above_that_mixture_meV_per_atom": 24}, "structure": {"cell": {"a": 5.319, "b": 9.046, "c": 17.207}, "sites": [["Y", "8i", 0, 0, 0.375], ["Au", "16m", 0, 0.1607, 0.13], ["Zn", "4a", 0, 0, 0], ["Zn", "8e", 0.25, 0.25, 0], ["Zn", "8f", 0.25, 0.25, 0.25]], "relaxed_in": "r²SCAN", "before_relaxation": {"source": "a calculated one from the Alexandria database", "space_group": "Fmmm", "cell": {"a": 5.374, "b": 9.104, "c": 17.483}, "sites": [["Y", "8i", 0, 0, 0.3754], ["Au", "16m", 0, 0.1608, 0.13], ["Zn", "4a", 0, 0, 0], ["Zn", "8e", 0.25, 0.25, 0], ["Zn", "8f", 0.25, 0.25, 0.25]]}}, "notes_on_the_results": {"notes": ["No lower state came from starting with parallel or opposed spins.", "It has no gap, as the valence and conduction bands overlap, by at least 0.45 eV.", "With spin–orbit coupling it has no gap, as the valence and conduction bands overlap by at least 0.36 eV. Without it there is none, as they overlap by at least 0.45 eV. The two overlaps come from different k-points, so a change in them needn't all be the coupling's."]}, "run_times": {"relaxation_and_ground_state": ["The learned potential PET-MAD, first guess at the structure, which DFT may not use (11 atoms): 13 s on 4 vCPUs (AMD EPYC).", "Our DFT code, r²SCAN single point, 9 runs (11 atoms): from 11 s (189 k-points, light settings) to 32 s (189 k-points, spin-polarised, light settings) on 4 vCPUs (AMD EPYC), summing to 3.1 min.", "Our DFT code, r²SCAN single point, 4 runs (22 atoms, spin-polarised, light settings): from 17 s (96 k-points) to 21 s (80 k-points) on 16 vCPUs (AMD EPYC), summing to 76 s.", "Our DFT code, r²SCAN relaxation, 2 runs (11 atoms): 12 s (192 k-points, 6 steps) and 19 s (448 k-points, 5 steps) on 16 vCPUs (AMD EPYC).", "Our DFT code, r²SCAN single point with band energies, 3 runs (11 atoms, 256 k-points): from 13 s (bands at 75 k-points) to 23 s (bands at 625 k-points) on 16 vCPUs (AMD EPYC), summing to 54 s.", "Our DFT code, r²SCAN single point with band energies (11 atoms, 256 k-points, bands at 28 k-points): 24 s on 4 vCPUs (AMD EPYC).", "Our DFT code, r²SCAN single point with density of states (11 atoms, 96 k-points, 768-point k-mesh for the density of states): 15 s on 16 vCPUs (AMD EPYC).", "Our DFT code, r²SCAN+SOC single point with density of states (11 atoms, 96 k-points, 768-point k-mesh for the density of states): 36 s on 16 vCPUs (AMD EPYC).", "Our DFT code, r²SCAN+SOC single point with band energies (11 atoms, 96 k-points, bands at 13 k-points): 18 s on 16 vCPUs (AMD EPYC).", "Together these used 76 vCPU-minutes."]}}